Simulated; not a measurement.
{"formula": "LaSn2S4", "space_group": "Cmcm", "property": "relaxed structure and formation energy", "method": {"name": "r²SCAN+rVV10", "program": "dft"}, "notes": ["A learned potential took the relaxation's first steps, and DFT finished it. No distortion of lower symmetry was looked for, except any that an order of spins or orbitals brings, so the crystal may be unstable against one.", "The values with spin–orbit coupling rest on a further run, with no atom moved. All the others leave it out.", "The hull is built from a list of measured and predicted phases of these elements, in the same method. Most of those were relaxed by a learned potential and then loosely by DFT, which in a few left the potential's cell as it was.", "The states at the Fermi level are averaged over about 0.1 eV.", "A label such as S1 counts that element's sites, in the structure's order.", "The formation energy is relative to double hcp La, grey Sn and orthorhombic S₈.", "Our list of phases has no other structure of this formula, so none was compared."], "structure": {"cell": {"a": 3.976, "b": 12.841, "c": 13.305}, "sites": [["La", "4c", 0, 0.1134, 0.25], ["Sn", "8f", 0, 0.3686, 0.0644], ["S", "4a", 0, 0, 0], ["S", "4c", 0, 0.4544, 0.25], ["S", "8f", 0, 0.2767, 0.6216]], "relaxed_in": "r²SCAN+rVV10", "before_relaxation": {"source": "a calculated one from the Alexandria database", "space_group": "Cmcm", "cell": {"a": 3.998, "b": 13.116, "c": 13.363}, "sites": [["La", "4c", 0, 0.1143, 0.25], ["Sn", "8f", 0, 0.3692, 0.0648], ["S", "4a", 0, 0, 0], ["S", "4c", 0, 0.4596, 0.25], ["S", "8f", 0, 0.2784, 0.6219]]}}, "values": {"formation_energy_eV_per_atom": -1.141, "energy_above_hull_meV_per_atom": 126, "cohesive_energy_eV_per_atom": 4.49, "band_gap_eV": 0.0, "states_at_fermi_level_per_eV_per_atom": 0.43, "unenhanced_sommerfeld_coefficient_mJ_per_K2_per_mol_of_atoms": 1.01, "density_g_per_cm3": 4.93, "volume_Å3_per_atom": 24.26, "magnetic_order": "none", "formation_energy_with_spin_orbit_eV_per_atom": -1.134, "band_gap_with_spin_orbit_eV": 0.0, "states_at_fermi_level_with_spin_orbit_per_eV_per_atom": 0.43, "dimensions_of_bonding": 3, "is_polar": false, "nearest_neighbours_Å": {"Sn–S": 2.7, "La–S": 2.85}, "neighbours": {"La": "8 S (2 at 2.85, 4 at 2.98 and 2 at 3.63 Å)", "Sn": "6 S (1 at 2.70, 3 at 2.74 and 2 at 2.83 Å) [SnS₆ octahedron]", "S1": "4 Sn at 2.74 Å and 2 La at 3.63 Å", "S2": "2 Sn at 2.70 Å and 2 La at 2.85 Å", "S3": "3 Sn (1 at 2.74 and 2 at 2.83 Å) and 2 La at 2.98 Å"}, "shortest_distances_of_other_pairs_Å": {"Sn–Sn": 3.78, "La–La": 3.98}, "lowest_mixture_of_other_formulas": [{"formula": "La2SnS5", "space_group": "Pbam", "share_of_atoms": 0.571, "formation_energy_eV_per_atom": -1.824, "structure_is_from": "the Materials Project"}, {"formula": "SnS", "space_group": "Pnma", "share_of_atoms": 0.429, "formation_energy_eV_per_atom": -0.522, "structure_is_from": "the Materials Project"}], "energy_above_that_mixture_meV_per_atom": 126}, "notes_on_the_results": {"notes": ["Through its 8 S, La shares faces with 2 La, edges with 10 Sn, and corners with 2 La and 4 Sn. Through its 6 S, Sn shares edges with 5 La and 5 Sn, and corners with 2 La and 3 Sn (Sn–S–Sn 132 to 180°).", "No lower state came from starting with parallel or opposed spins."], "on_the_method": {"known_error": "On compounds with a large volume per atom in our tests, it missed measured formation enthalpies by 0.06 eV per atom and volumes by 1.7% on average. Its competing phases and elements may have used any of our builds. Put on one zero, their energies agreed within 0.13 meV per atom in nine of ten, but about one magnetic run in fifty ended in another state."}}, "run_times": {"relaxation_and_ground_state": ["The learned potential PET-MAD, first guess at the structure, which DFT may not use (14 atoms): 9 s on 4 vCPUs (AMD EPYC).", "r²SCAN+rVV10 single point, 2 runs (14 atoms): 20 s (96 k-points, light settings) and 36 s (24 k-points, spin-polarised) on 4 vCPUs (Intel Xeon).", "r²SCAN+rVV10 single point, 9 runs: from 6 s to 26 s (both of those: 14 atoms, 96 k-points, spin-polarised, light settings) on 16 vCPUs, summing to 2.2 min.", "r²SCAN+rVV10 relaxation (14 atoms, 108 k-points, 6 steps): 28 s on 16 vCPUs (Intel Xeon).", "r²SCAN+rVV10 single point with band energies (14 atoms, 180 k-points, bands at 124 k-points): 9 s on 16 vCPUs (AMD EPYC).", "r²SCAN+rVV10 single point with density of states (14 atoms, 96 k-points, 768-point k-mesh for the density of states): 10 s on 16 vCPUs (AMD EPYC).", "r²SCAN+rVV10+SOC single point with density of states (14 atoms, 96 k-points, 768-point k-mesh for the density of states): 59 s on 16 vCPUs (Intel Xeon).", "Together these used 68 vCPU-minutes."]}}